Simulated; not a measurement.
{"formula": "NbVO4", "space_group": "P2/c", "property": "dielectric response", "method": {"name": "r²SCAN+U (U = 1 eV on V) finite displacements for the vibrations and the Born charges, by forces and Berry phases, and HSE06 perturbation theory for the electronic permittivity, at 0 K, in its magnetic order", "program": "dft", "known_error": "In our tests of this method on magnetic insulators in which HSE06 gave a value, most of them with a U, the electronic permittivity was typically 5% from the measured one (12 crystals, whose mean errors reached 10%), and the static one typically 7% (15, many measured at room temperature, whose mean errors reached 21%)."}, "notes": ["Perturbation theory here doesn't take r²SCAN with spin, so the electronic permittivity is HSE06's, on the same structure.", "The indices and the reflectance, at normal incidence, hold well below the gap and above the vibrations, and the polarisability is by Clausius and Mossotti's relation. A single permittivity is a mean over directions, and the single index and the reflectance follow from the mean electronic permittivity. The principal indices are listed lowest first, and the birefringence is their spread.", "Tensors have x along a and y in the plane of a and b, and a Born tensor is that of the atom at its site's listed position, with a row for each direction of the field. An element's sites are numbered in the structure's order.", "The listed frequencies are harmonic, at Γ and transverse, with each degenerate set given once. Stability away from Γ wasn't calculated.", "The remaining notes are on the crystal's structure and ground state.", "In our tests on oxides, the gap in r²SCAN with a U missed measured ones by 0.5 eV on average, and was about as often too wide as too narrow.", "r²SCAN+U can choose the wrong magnetic order, or give one to a crystal that really has none."], "caution": "Some of these results are doubtful; see the notes after them.", "values": {"static_permittivity": 25.7, "electronic_permittivity": 5.46, "ionic_permittivity": 20.2, "refractive_index": 2.34, "principal_refractive_indices": [2.271, 2.342, 2.394], "birefringence": 0.122, "reflectance_below_the_gap": 0.16, "electronic_polarisability_Å3_per_formula_unit": 9.36, "static_permittivity_tensor": [[24.9, 0, 2.4], [0, 21.9, 0], [2.4, 0, 30.3]], "electronic_permittivity_tensor": [[5.59, 0, 0.12], [0, 5.16, 0], [0.12, 0, 5.63]], "born_charges_e": [{"site": "Nb", "mean": 6.8, "tensor": [[6.44, 0, -0.4], [0, 6.37, 0], [-0.02, 0, 7.58]]}, {"site": "V", "mean": 4.13, "tensor": [[4.72, 0, 0.92], [0, 4.12, 0], [0.53, 0, 3.54]]}, {"site": "O1", "mean": -2.84, "tensor": [[-2.54, -0.91, -1.15], [-0.83, -2.59, 0.41], [-1.11, 0.4, -3.4]]}, {"site": "O2", "mean": -2.62, "tensor": [[-3.04, -1.69, 0.89], [-1.49, -2.65, 0.39], [0.85, 0.28, -2.16]]}], "infrared_active_frequencies_cm-1": [207, 228, 250, 270, 305, 314, 356, 380, 428, 429, 488, 521, 581, 610, 750], "permittivity_that_each_adds": [3.59, 0.99, 0.72, 1.8, 5.0, 2.34, 0.05, 0.92, 0.76, 1.85, 0.25, 0.38, 1.32, 0.12, 0.12], "other_optical_frequencies_cm-1": [144, 166, 180, 229, 257, 296, 311, 313, 373, 395, 403, 425, 466, 487, 578, 598, 637, 805], "highest_polar_longitudinal_frequency_cm-1": 847}, "structure": {"cell": {"a": 4.655, "b": 5.588, "c": 5.044, "beta": 91.82}, "sites": [["Nb", "2e", 0, 0.1814, 0.25], ["V", "2f", 0.5, 0.6566, 0.25], ["O", "4g", 0.2245, 0.1164, 0.5816], ["O", "4g", 0.2696, 0.3831, 0.0891]], "relaxed_in": "r²SCAN+U (U = 1 eV on V)", "starting_structure": "a calculated one from the Open Quantum Materials Database"}, "ground_state": {"method": "r²SCAN+U", "program": "dft", "energy_above_hull_meV_per_atom": 0, "magnetic_order": "antiferromagnetic"}, "notes_on_the_results": {"notes": ["Of the 20.2 that the ions add to the mean permittivity, 5.00 comes from the vibration at 305 cm⁻¹ (kinetic energy 53% V and 46% O), 3.59 from that at 207 cm⁻¹ (63% O and 30% Nb) and 2.34 from that at 314 cm⁻¹ (59% V and 39% O). The polar vibrations' mean frequency, weighted by what each adds and taken over inverse squares, is 288 cm⁻¹.", "The lowest optical vibration's kinetic energy is 80% Nb and 12% O, and the highest one's 97% O.", "Where the gap without exact exchange is narrow or closed, as it is here, HSE06's electronic permittivity can be far off.", "The structure's symmetry forbids piezoelectricity.", "For comparison, the crystal was relaxed again and calculated wholly in PBEsol, with a U of 2.4 eV on V. Its volume there is 0.9% smaller. Its gap on the k-mesh is then 1.40 eV. That gives a mean electronic permittivity of 7.01 and a static one of 27.4, with the lowest vibration at 139 cm⁻¹. That relaxation, and any run in PBEsol with phonons or Berry phases, count in this record's times, but not in its values."]}, "run_times": {"this_property": ["r²SCAN+U finite-difference Γ-point phonons with their ground state (24 atoms, 75 k-points, spin-polarised): 29 min on 16 vCPUs (Intel Xeon).", "r²SCAN+U single point with Berry-phase polarisation, 19 runs (24 atoms, 144 k-points, spin-polarised): 38 s to 2.2 min each on 16 vCPUs, summing to 28 min.", "HSE06 single point (24 atoms, 18 k-points, spin-polarised): 3.1 min on 16 vCPUs (Intel Xeon).", "HSE06 DFPT permittivity and Born charges with their ground state (24 atoms, 18 k-points, further k-points of its own for the field's response, spin-polarised): 7.9 min on 32 vCPUs (Intel Xeon).", "PBEsol+U single point, 4 runs (24 atoms, spin-polarised): from 10 s (24 k-points, light settings) to 17 s (36 k-points) on 4 vCPUs (AMD EPYC), summing to 58 s.", "PBEsol+U single point (24 atoms, 150 k-points, spin-polarised): 19 s on 16 vCPUs (AMD EPYC).", "PBEsol+U search for the lowest filling of the orbitals, 2 runs (24 atoms, 12 k-points, spin-polarised, light settings): 7 to 51 s each on 4 vCPUs (AMD EPYC).", "PBEsol+U relaxation (24 atoms, 36 k-points, spin-polarised, 6 steps): 14 s on 16 vCPUs (AMD EPYC).", "PBEsol+U single point with band energies, 3 runs (24 atoms, 150 k-points, spin-polarised): from 17 s (bands at 22 k-points) to 26 s (bands at 90 k-points) on 16 vCPUs (AMD EPYC), summing to 63 s.", "PBEsol+U DFPT Γ-point phonons, permittivity and Born charges with their ground state (24 atoms, 90 k-points, further k-points of its own for the field's response, spin-polarised): 8.7 min on 16 vCPUs (Intel Xeon).", "Together these used 23 vCPU-hours."]}}